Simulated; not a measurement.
{"formula": "CaSnS2", "space_group": "P2_1/m", "property": "refractive index and optical absorption", "method": {"name": "r²SCAN+rVV10 by independent particles, moved to HSE06's gap, without excitons, local fields, phonons or spin–orbit coupling", "program": "dft", "known_error": "In our tests on 54 crystals with direct gaps over 1.2 eV, it missed the refractive index measured below the gap by 3% on average, while Abbe numbers were about a quarter too high, and absorption near the edge was often only half the measured."}, "notes": ["Local fields would lower the index and the absorption most for light polarised perpendicular to its layers. In our tests on four layered semiconductors, that index less the one within the layers was 0.2 to 0.6 too high, so a large birefringence may be half the real one, and a small one many times too small or of the wrong sign.", "Coordinates of k are in the reciprocal axes of the conventional cell."], "caution": "The crystal's structure or ground state is in some doubt; see the notes after the results.", "structure": {"cell": {"a": 4.143, "b": 4.018, "c": 11.428, "beta": 95.87}, "sites": [["Ca", "2e", 0.2125, 0.25, 0.3777], ["Sn", "2e", 0.3073, 0.25, 0.8788], ["S", "2e", 0.1053, 0.25, 0.1388], ["S", "2e", 0.2886, 0.25, 0.6279]], "relaxed_in": "r²SCAN+rVV10", "starting_structure": "a calculated one from the Open Quantum Materials Database"}, "values": {"refractive_index_at_long_wavelengths": 3.09, "electronic_permittivity": 9.52, "refractive_index_at_589_nm": 3.63, "refractive_index_at_589_nm_by_polarisation": {"nearly perpendicular to the ab plane": 3.19, "at 4° from a": 3.57, "along b": 4.12}, "birefringence_at_long_wavelengths": 0.475, "birefringence_at_589_nm": 0.929, "abbe_number": null, "onset_of_direct_absorption_at_1_per_μm_eV": 0.92, "onset_above_band_gap_eV": 0.08, "onset_of_direct_absorption_at_10_per_μm_eV": 1.99, "direct_absorption_at_589_nm_per_μm": 12, "efficiency_of_an_ideal_solar_cell_0.5_μm_thick_by_direct_absorption_percent": 24.3}, "ground_state": {"method": "r²SCAN+rVV10", "program": "dft", "energy_above_hull_meV_per_atom": 51, "magnetic_order": "none"}, "notes_on_the_results": {"notes": ["Every transition is moved up by 0.22 eV, which makes the least direct gap 0.85 eV, as in HSE06. That is also its band gap, to within 0.02 eV.", "The transition across r²SCAN+rVV10's least direct gap, at the zone-boundary point k = (0.5, 0, 0), is allowed: its Kane energy 2|p|²/m is 1.90 eV, as a mean over polarisations.", "Some polarisation reaches 1 per μm at 0.86 eV, and at 1.87 eV all of them do, a spread of 1.00 eV. The first polarisation lies nearly perpendicular to the bc plane and the last at 7° from c, 89° apart.", "Up to 8 eV, the mean ε₂, smoothed, has peaks of 9.4 at 3.0 eV and 12 at 4.3 eV.", "Light of 589 nm lies above the direct gap, so the index there is the real part of a complex one, which we haven't tested and which can change fast with the wavelength. The mean index doesn't rise from 656 nm to 486, where it is 3.53 and 3.49, so it has no Abbe number.", "Sunlight (AM1.5G) offers 52.6 mA/cm² above the band gap of 0.84 eV, of which a film 500 nm thick on a mirror, with no reflection at its front, absorbs 48.0. With only the radiative loss of a perfect absorber with that gap, a film's efficiency would be 24.3%.", "The onsets share the error of HSE06's gap. In our tests on 27 semiconductors to which it gave under 1 eV, HSE06 missed the measured gap by 0.2 eV on average.", "The remaining notes are on the crystal's structure and ground state.", "Another structure of this formula, one built by analogy with a form of BaSnS₂, in space group P2_1/c, lies 9 meV per atom below the crystal.", "At its size, the gap in r²SCAN+rVV10 is typically 20 to 40% too narrow, by our tests, and can be under half the real one."]}, "run_times": {"this_property": ["HSE06 single point with band energies (8 atoms, 105 k-points, bands at 4 k-points): 27 s on 16 vCPUs (AMD EPYC).", "r²SCAN+rVV10 single point with independent-particle optics, 2 runs (8 atoms, 168 k-points): 28 s (1 k-point for the optics, 23 empty bands) and 16 min (46 empty bands) on 4 vCPUs (AMD EPYC).", "Together these used 72 vCPU-minutes."]}}